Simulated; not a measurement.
{"formula": "Y6FePd2", "space_group": "P2_1/c", "property": "a calculation that gave no result", "of": {"calculation": "a Mössbauer calculation", "settings": {"element": "Fe"}}, "method": {"name": "a Mössbauer calculation, for the crystal as relaxed in r²SCAN", "program": "dft"}, "notes": ["The remaining notes are on the crystal's structure and ground state.", "r²SCAN puts the magnetic metals Cr, Fe and Co too low in energy beside many of their compounds, so one that has been made can seem unstable, most of all where that element is among its competing phases.", "r²SCAN can give a metal moments that are too large, or that the real one lacks, and can choose the wrong order."], "structure": {"cell": {"a": 6.561, "b": 7.32, "c": 11.643, "beta": 122.26}, "sites": [["Y", "4e", 0.1078, 0.1812, 0.4354], ["Y", "4e", 0.2724, 0.6736, 0.4333], ["Y", "4e", 0.3965, 0.0372, 0.2497], ["Fe", "2a", 0, 0, 0], ["Pd", "4e", 0.1834, 0.118, 0.7392]], "relaxed_in": "r²SCAN", "starting_structure": "a calculated one from the Alexandria database"}, "ground_state": {"method": "r²SCAN", "program": "dft", "energy_above_hull_meV_per_atom": 125, "magnetic_order": "antiferromagnetic"}, "notes_on_the_results": {"notes": ["The electrons settled in another state when they were calculated again."]}, "run_times": {"this_calculation": ["r²SCAN single point with electric field gradients, 2 runs (36 atoms, spin-polarised): 22 min (60 k-points) and 80 min (120 k-points) on 16 vCPUs (Intel Xeon).", "r²SCAN single point with electric field gradients, 2 runs (36 atoms, 60 k-points, spin-polarised): 18 min each on 32 vCPUs (Intel Xeon).", "Together these used 47 vCPU-hours."]}}